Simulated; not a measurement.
{"formula": "C34H28O2", "space_group": "P-1", "property": "Bader charges", "method": {"name": "r²SCAN+rVV10, with Bader's analysis of the density", "program": "our DFT code", "known_error": "In our tests on over 100 crystals, our DFT code's and VASP's mean charges of an element differed by 0.01 e in the median, and by about 0.3 e at most, in perchlorates, where our DFT code's match a calculation with all the electrons."}, "notes": ["Sites are numbered by element in the order of the structure's list, and are given only where an element's atoms differ by 0.05 e or more.", "A Bader charge is not an oxidation state: in a salt it's usually smaller, and in an alloy it also counts how the atoms share the space.", "Our own script averages the atoms' charges, and gives any maximum of the density on a bond between two like atoms of a non-metal or metalloid to those atoms.", "The remaining notes are on the crystal's structure and ground state.", "In a crystal of molecules, the gap in r²SCAN+rVV10 was typically 35 to 45% narrower than by G₀W₀ in our tests."], "structure": {"cell": {"a": 8.275, "b": 8.663, "c": 9.392, "alpha": 108.98, "beta": 95.84, "gamma": 109.03}, "sites": [["C", "2i", 0.0048, 0.4597, 0.3446], ["C", "2i", 0.0729, 0.4241, 0.5849], ["C", "2i", 0.0778, 0.3837, 0.4296], ["C", "2i", 0.0833, 0.1159, 0.8824], ["C", "2i", 0.1319, 0.298, 0.9451], ["C", "2i", 0.1962, 0.0399, 0.9215], ["C", "2i", 0.2707, 0.0359, 0.5468], ["C", "2i", 0.2768, 0.9549, 0.395], ["C", "2i", 0.2957, 0.4044, 0.0457], ["C", "2i", 0.3603, 0.1453, 0.0225], ["C", "2i", 0.3766, 0.2133, 0.6302], ["C", "2i", 0.3865, 0.05, 0.3231], ["C", "2i", 0.3838, 0.9552, 0.1591], ["C", "2i", 0.4092, 0.328, 0.0832], ["C", "2i", 0.4797, 0.0606, 0.0696], ["C", "2i", 0.4875, 0.3087, 0.5604], ["C", "2i", 0.4923, 0.228, 0.4076], ["H", "2i", 0.009, 0.4289, 0.2237], ["H", "2i", 0.044, 0.9679, 0.1957], ["H", "2i", 0.0416, 0.3565, 0.917], ["H", "2i", 0.1291, 0.364, 0.6507], ["H", "2i", 0.1396, 0.2939, 0.3756], ["H", "2i", 0.1546, 0.8973, 0.8754], ["H", "2i", 0.1853, 0.9607, 0.6012], ["H", "2i", 0.1975, 0.8163, 0.3297], ["H", "2i", 0.334, 0.5464, 0.0932], ["H", "2i", 0.3733, 0.275, 0.75], ["H", "2i", 0.3973, 0.8343, 0.8562], ["H", "2i", 0.4181, 0.6955, 0.6431], ["H", "2i", 0.4278, 0.5541, 0.3749], ["H", "2i", 0.4615, 0.5892, 0.8411], ["O", "2i", 0.2972, 0.797, 0.0929]], "relaxed_in": "r²SCAN+rVV10", "starting_structure": "a measured one from the Crystallography Open Database"}, "values": {"mean_charges_e": {"C": 0.02, "H": 0.06, "O": -1.19}, "charges_of_unlike_sites_e": {"C1": -0.05, "C2": -0.05, "C3": -0.05, "C4": -0.04, "C5": -0.05, "C6": -0.05, "C7": -0.03, "C8": -0.04, "C9": -0.05, "C10": -0.04, "C11": -0.05, "C12": -0.04, "C13": 1.01, "C14": -0.04, "C15": 0.02, "C16": -0.03, "C17": -0.04, "H1": 0.06, "H2": 0.05, "H3": 0.06, "H4": 0.05, "H5": 0.05, "H6": 0.05, "H7": 0.06, "H8": 0.08, "H9": 0.09, "H10": 0.06, "H11": 0.04, "H12": 0.06, "H13": 0.06, "H14": 0.04}, "mean_basin_volumes_Å3": {"C": 10.7, "H": 6.6, "O": 17.7}}, "ground_state": {"method": "r²SCAN+rVV10", "program": "our DFT code", "energy_above_hull_meV_per_atom": 169, "magnetic_order": "none"}, "notes_on_the_results": {"notes": ["The remaining notes are on the crystal's structure and ground state.", "Its volume ends 5% smaller than in the measured structure from which it began. The calculation leaves out thermal and zero-point expansion."]}, "run_times": {"this_property": ["Our DFT code, r²SCAN+rVV10 single point with Bader charges (64 atoms, 80 k-points): 37 s on 16 vCPUs (AMD EPYC)."]}}